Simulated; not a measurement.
{"material": "amorphous Al₅₄K₂₅Si₁₆Sr₅ oxide", "nominal_atomic_percent": {"Al": 23.43, "K": 10.85, "O": 56.62, "Si": 6.94, "Sr": 2.17}, "how_its_cells_were_made": "The learned potential PET-MAD-S 1.6 cooled 6 melts of about 99 atoms (starting temperature 3200 to 3900 K) at 70 to 86 K/ps, with its pressure corrected to DFT's, to 45% of their starting temperature, and then to 300 K in a few ps. VASP, in r²SCAN+rVV10 without spin, then relaxed each glass's atoms and volume at 0 K. Springs kept the hot anions from pairing. So fast a quench leaves more disorder than a real glass has, and the composition may really crystallise or unmix.", "cell": "Number 6 of 6. One cell's values scatter about the glass's.", "atoms_in_the_cell": {"Al": 23, "K": 11, "O": 55, "Si": 6, "Sr": 3}, "structure": {"method": "A learned potential's quench, last relaxed in r²SCAN+rVV10 by our DFT code.", "cubic_cell_side_angstrom": 11.49, "positions_angstrom": {"Al": [[4.04, 5.06, 2.5], [5.01, 3.76, 10.54], [4.88, 2.12, 8.45], [7.85, 3.33, 8.97], [10.79, 0.59, 4.19], [4.02, 6.74, 11.3], [3.3, 2.31, 1.1], [9.12, 3.25, 0.42], [7.14, 5.48, 1.62], [6.17, 3.01, 1.67], [9.62, 0.31, 1.88], [0.74, 9.42, 4.84], [11.03, 9.85, 9.16], [5.37, 1.81, 6.02], [4.84, 0.69, 3.3], [3.34, 6.64, 4.67], [10.93, 7.22, 7.51], [6.75, 7.71, 10.75], [7.85, 1.9, 3.92], [3.78, 9.66, 4.49], [7.66, 0.92, 7.05], [9.51, 4.66, 2.95], [10.15, 10.49, 6.84]], "K": [[5.02, 5.7, 7.95], [10.09, 6.0, 10.51], [6.64, 5.01, 5.07], [2.19, 2.91, 4.27], [1.73, 10.75, 1.32], [6.61, 9.25, 5.97], [4.92, 10.22, 9.19], [10.0, 3.74, 6.22], [1.78, 0.58, 6.76], [1.07, 5.62, 1.41], [1.89, 4.69, 7.65]], "O": [[4.22, 8.02, 4.05], [7.54, 9.28, 10.78], [7.22, 6.97, 6.74], [2.27, 1.79, 11.27], [5.91, 0.85, 7.52], [1.72, 6.43, 4.05], [11.12, 11.26, 8.1], [3.87, 9.57, 6.3], [9.01, 0.66, 3.57], [5.74, 4.6, 2.33], [10.81, 5.53, 3.71], [7.51, 3.83, 0.88], [3.85, 6.53, 1.55], [8.63, 3.42, 3.79], [8.85, 10.29, 1.36], [7.11, 1.79, 5.52], [9.82, 8.17, 0.25], [2.94, 8.4, 8.52], [10.38, 8.9, 7.73], [11.44, 1.88, 5.09], [8.49, 10.96, 6.69], [0.7, 6.91, 8.72], [3.24, 6.93, 6.42], [8.54, 1.97, 8.09], [10.12, 4.34, 1.33], [5.02, 8.16, 10.96], [1.17, 2.37, 8.91], [0.94, 9.22, 9.98], [6.16, 2.92, 9.49], [11.24, 8.11, 4.15], [3.59, 3.38, 9.55], [6.37, 1.71, 2.85], [8.26, 5.91, 2.87], [11.48, 6.3, 6.12], [4.3, 1.27, 4.83], [3.63, 0.98, 2.12], [7.6, 4.65, 7.87], [3.56, 1.01, 8.99], [9.92, 10.47, 10.37], [6.99, 7.01, 0.87], [9.09, 3.52, 10.19], [10.96, 10.59, 5.26], [4.96, 2.69, 0.45], [4.05, 5.15, 4.24], [11.22, 0.07, 2.56], [7.35, 6.78, 9.42], [1.34, 8.83, 6.4], [2.95, 3.82, 1.89], [4.98, 5.44, 10.68], [9.57, 6.29, 8.01], [2.14, 10.03, 4.02], [2.39, 7.02, 10.71], [5.07, 10.46, 3.56], [9.41, 1.56, 0.69], [4.66, 3.07, 6.98]], "Si": [[7.94, 6.27, 7.97], [0.21, 6.57, 4.55], [2.84, 8.44, 6.88], [9.03, 9.54, 11.39], [1.73, 7.88, 9.52], [2.52, 2.09, 9.7]], "Sr": [[5.3, 8.54, 1.95], [10.46, 1.46, 9.68], [9.38, 8.05, 2.53]]}}, "density": {"method": "The volume that VASP's r²SCAN+rVV10 gave after the learned potential's quench.", "known_error": "It was 4% from the measured density (root mean square) in 45 oxide glasses and dense films.", "g_per_cm3": 2.59}, "thermal_conductivity": {"method": "Calculated by the harmonic theory of Allen and Feldman, in r²SCAN+rVV10 without spin, by our plane-wave PAW DFT code. That relaxed the cell's atoms again at its volume, to 0.003 eV/Å, and found its force constants by perturbation theory, at 500 eV and Γ. They were interpolated to 4×4×4 wavevectors, with the long-ranged forces of the Born charges. A mode's diffusivity sums its couplings to the others by the heat flux, and we gave that sum's delta function a Gaussian's standard deviation of 1.3 meV, which is four spacings of the lower half of the modes. The modes have Bose–Einstein statistics, and the structure is frozen at every temperature. Anharmonicity, the long free paths of sound waves, any electrons' heat and a film's interfaces are left out.", "known_error": "It usually reads low, and it failed its check on films. For about 55 bulk oxide glasses at room temperature, it gave a median 0.8 of the measured value, and 0.65 to 1.1 for eight in ten. About a quarter of those were measured as diffusivities, which we multiplied by our own heat capacities. For 19 oxide and nitride films the median was 0.8 too, but that range was 0.5 to 1.6, and it predicted the changes between one laboratory's films no better than assuming none. In–Zn and In–Ga–Zn oxides read 0.45 to 0.75, and no oxide of Hf or Zr could be checked. Other temperatures are nearly unchecked, and the cold values can be much lower still, as Si₃N₄'s was at 100 K.", "at_300_k_w_per_m_k": 0.702, "along_x_y_and_z_at_300_k_w_per_m_k": [0.667, 0.659, 0.778], "by_temperature_w_per_m_k": {"100 K": 0.381, "150 K": 0.509, "200 K": 0.595, "250 K": 0.657, "300 K": 0.702, "400 K": 0.76, "500 K": 0.795, "600 K": 0.816}}, "dielectric_response": {"method": "Perturbation theory in r²SCAN+rVV10 by our DFT code, on a shifted 2×2×2 mesh, with the ions' part from the harmonic modes at Γ. One soft mode can dominate that part in a cell.", "known_error": "These weren't themselves checked against measurements. In 356 oxide cells both constants were a median 2% above those of a method in VASP, whose static constant erred by about 25% against measured oxides. That one was 1.6 to 1.8 times too high for five of nine films with much La or Zr, and only 0.4 to 0.6 of the four highest measured constants, those of Nb₂O₅, SrTa₂O₆, LaLuO₃ and a bismuth borate.", "electronic_dielectric_constant": 2.38, "static_dielectric_constant": 6.78, "mean_born_charges_e": {"Al": 2.45, "K": 1.17, "O": -1.7, "Si": 2.89, "Sr": 2.34}}, "run_times": ["r²SCAN+rVV10 relaxation, perturbation theory with a field and Allen–Feldman sums in our DFT code (98 atoms): 452 s on 16 vCPUs (AMD EPYC)."]}